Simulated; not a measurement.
{"formula": "HfTiAs2", "space_group": "R3m", "property": "orbital make-up of the electronic states", "method": {"name": "r²SCAN, with Löwdin's projections of the states", "program": "our DFT code", "known_error": "In our tests on 61 crystals, our DFT code and VASP agreed within 0.05 eV on a centre and 1 point on a share nine times in ten, but another choice of orbitals often changes a share by 10 to 60% of itself, and typically moves a centre by 0.1 eV, or by 0.3 for an early metal's d and 0.7 for a metal's p."}, "notes": ["Our DFT code projects the states on free atoms' orbitals, made orthogonal by Löwdin's method, and our own script averages over energy, so counts and shares are approximate.", "A shell's centre is the mean energy of the middle 80% of its filled states, over all its element's atoms, and its marks are the means around their 10% and 90% points. Its count includes its share of the bonds, so a formally empty shell has one too.", "Energies are from the Fermi level, and states are counted down to −17 eV. A shell may have gaps between its marks, so its centre is a mean and needn't be a level. Weight in a distant band can pull a mark far out, and the centre too.", "Densities of states are of both spins, and are converged to about 5%, except beside narrow peaks and in dips. Those at the Fermi level are averaged over about 0.1 eV, so beside a steep edge they take in its tail.", "The rest of the states lies in shells that aren't named, such as most elements' outer s, or in no orbital, as between the atoms. Most metals' empty p shells aren't projected on, so their neighbours' counts and shares take in part of that weight.", "These states are calculated without spin–orbit coupling, which would split Hf 5d."], "structure": {"cell": {"a": 3.686, "c": 19.017}, "sites": [["Hf", "3a", 0, 0, 0], ["Ti", "3a", 0, 0, 0.176], ["As", "3a", 0, 0, 0.4232], ["As", "3a", 0, 0, 0.5843]], "relaxed_in": "r²SCAN", "starting_structure": "a calculated one from the Alexandria database"}, "values": {"filled_shells": {"Hf 5d": {"electrons_per_atom": 3.1, "centre_eV": null, "lower_mark_eV": null, "upper_mark_eV": -0.9}, "Ti 3d": {"electrons_per_atom": 3.0, "centre_eV": -2.21, "lower_mark_eV": -6.2, "upper_mark_eV": -0.4}, "As 4s": {"electrons_per_atom": 1.5, "centre_eV": -11.94, "lower_mark_eV": -13.1, "upper_mark_eV": -9.5}, "As 4p": {"electrons_per_atom": 3.8, "centre_eV": -4.0, "lower_mark_eV": -6.0, "upper_mark_eV": -2.1}}, "states_at_the_fermi_level_per_eV_per_atom": 0.21, "mean_states_per_eV_per_atom_in_ranges_from_the_fermi_level": {"−1.5 to 0 eV": 0.35, "−0.3 to 0 eV": 0.21, "0 to 0.3 eV": 0.32, "0 to 1.5 eV": 0.86}, "shares_at_the_fermi_level_percent": {"Ti 3d": 62, "Hf 5d": 29, "As 4p": 4, "the rest": 5}, "states_at_the_fermi_level_per_eV_per_atom_of_its_element": {"Hf 5d": 0.25, "Ti 3d": 0.53, "As 4s": 0.002, "As 4p": 0.016}}, "ground_state": {"method": "r²SCAN", "program": "our DFT code", "energy_above_hull_meV_per_atom": 66, "magnetic_order": "none"}, "notes_on_the_results": {"notes": ["Part of Hf 5d lies far down, among the s bands, which pull its lower mark down to −9.6 eV, and can pull its centre too, which comes out at −3.70 eV, so neither is given as a value.", "Within 1.5 eV of the Fermi level the density of states, per eV and atom and averaged over about 0.1 eV, is highest (1.36) at +1.25 eV. Within 1.5 eV of the Fermi level it is lowest (0.18) at −1.45 eV.", "The remaining notes are on the crystal's structure and ground state.", "The crystal lies 66 meV per atom above another structure of this formula, one from OQMD in space group P6_3mc."]}, "run_times": {"this_property": ["Our DFT code, r²SCAN single point with density of states (4 atoms, 11×11×11 k-mesh, 21×21×21 k-mesh for the density of states): 1.9 min on 16 vCPUs (Intel Xeon)."]}}